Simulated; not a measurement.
{"formula": "ZnMn(CO3)2", "space_group": "R-3", "property": "lattice thermal conductivity", "of": {"temperature_K": 300}, "method": {"name": "the phonons' Boltzmann equation with three-phonon, four-phonon and isotope scattering but none by spins, and wave-like tunnelling between branches, on forces from r²SCAN+U", "program": "The DFT code, phono3py 4.13 and FourPhonon 1.3, with our own scripts for the force constants", "known_error": "In our test of r²SCAN near 300 K on 44 crystals that are bonded in three dimensions, it lay typically 13% above single crystals' measured values and 50% above polycrystals', and one in ten was off by a factor of 2. None of those was a metal or a magnet, or held hydrogen."}, "notes": ["The crystal is taken as perfectly ordered, and any mixing of its elements on one kind of site, as in a solid solution, would usually lower the conductivity, and greatly if their masses differ widely.", "The conductivity is a mean over directions, for the perfect lattice as it is at 0 K, whether or not that survives to this temperature.", "The force constants were fitted to the forces in 70 randomly displaced supercells, with Born charges found by perturbation theory with PBEsol+U, on the crystal as relaxed in that, with a U of 3.9 eV on Mn.", "The strongest bonds set the cubic forces' share, which says little of a loosely held atom.", "The carriers' medians are weighted by the heat that each mode carries, and that of the free path needn't be the product of the other two. These medians follow whichever modes still carry the heat, so more scattering can raise them.", "Branches are counted from the lowest at each wavevector.", "The phonons' mesh has 1,089 wavevectors, and a listed mode's share of the heat is that of all its equivalent wavevectors together. The modes nearest Γ also stand for the longer waves that the mesh misses, so their shares, and those of the lowest frequencies, depend on the mesh.", "Tunnelling between branches is in the conductivity, and is left out of the shares of the heat and of the medians.", "The heat capacity and the diffusivity too are the vibrations' alone.", "Wavevectors q are in the reciprocal axes of the conventional cell.", "The remaining notes are on the crystal's structure and ground state.", "In our tests on oxides of divalent Mn or Ni, the gap in r²SCAN with a U was mostly too narrow, by up to 1.8 eV.", "r²SCAN+U can choose the wrong magnetic order, or give one to a crystal that really has none."], "structure": {"cell": {"a": 4.715, "c": 15.313}, "sites": [["Zn", "3a", 0, 0, 0], ["Mn", "3b", 0, 0, 0.5], ["C", "6c", 0, 0, 0.2531], ["O", "18f", 0.009, 0.2771, 0.7475]], "relaxed_in": "r²SCAN+U (U = 1.7 eV on Mn)", "starting_structure": "a calculated one from the Alexandria database"}, "values": {"conductivity_W_per_m_K": 5.4, "conductivity_by_axis_W_per_m_K": {"a": 5.5, "b": 5.5, "c": 5.2}, "isotopically_pure_conductivity_W_per_m_K": 5.4, "conductivity_in_100_nm_grains_W_per_m_K": 4.2, "conductivity_by_axis_within_one_100_nm_grain_W_per_m_K": {"a": 4.5, "b": 4.5, "c": 3.7}, "frequency_below_which_heat_is_carried_in_100_nm_grains_cm-1": {"50%": 102, "90%": 234}, "percent_of_heat_by_the_lowest_three_branches_in_100_nm_grains": 67, "lattice_thermal_diffusivity_mm2_per_s": 2.0, "isochoric_heat_capacity_MJ_per_m3_K": 2.65, "heat_carriers": {"median_free_path_nm": 15, "median_speed_km_per_s": 3.2, "median_lifetime_ps": 4.2, "percent_of_heat_capacity_that_carries_half_the_heat": 1.6}, "frequency_below_which_heat_is_carried_cm-1": {"50%": 87, "90%": 221}, "percent_of_heat_by_frequency_cm-1": {"0 to 50": 22, "50 to 100": 36, "100 to 150": 19, "150 to 200": 9, "200 to 250": 8, "250 to 300": 3, "over 300": 3}, "percent_of_heat_by_branch": {"1": 25, "2": 23, "3": 26, "4": 4, "5": 2, "6": 2, "7 to 30": 17}, "modes_that_carry_the_most_heat": [{"branch": 3, "at": "q = (0, 0, 1/3)", "equivalent_wavevectors": 2, "frequency_cm-1": 43, "speed_km_per_s": 5.8, "lifetime_ps": 53, "percent_of_heat": 5.3}, {"branch": 3, "at": "q = (1/11, 0, 0)", "equivalent_wavevectors": 6, "frequency_cm-1": 56, "speed_km_per_s": 7.5, "lifetime_ps": 11, "percent_of_heat": 4.9}, {"branch": 2, "at": "q = (1/11, 0, 1/3)", "equivalent_wavevectors": 6, "frequency_cm-1": 35, "speed_km_per_s": 3.4, "lifetime_ps": 37, "percent_of_heat": 3.0}, {"branch": 2, "at": "q = (1/11, 0, 0)", "equivalent_wavevectors": 6, "frequency_cm-1": 30, "speed_km_per_s": 4.1, "lifetime_ps": 22, "percent_of_heat": 3.0}, {"branch": 3, "at": "q = (0, 1/11, 1/3)", "equivalent_wavevectors": 6, "frequency_cm-1": 66, "speed_km_per_s": 6.3, "lifetime_ps": 9.9, "percent_of_heat": 2.8}, {"branch": 1, "at": "q = (1/11, 0, 1/3)", "equivalent_wavevectors": 6, "frequency_cm-1": 33, "speed_km_per_s": 3.3, "lifetime_ps": 29, "percent_of_heat": 2.3}, {"branch": 1, "at": "q = (0, 1/11, 1/3)", "equivalent_wavevectors": 6, "frequency_cm-1": 37, "speed_km_per_s": 3.5, "lifetime_ps": 22, "percent_of_heat": 1.9}, {"branch": 1, "at": "q = (1/11, 0, 0)", "equivalent_wavevectors": 6, "frequency_cm-1": 24, "speed_km_per_s": 3.3, "lifetime_ps": 20, "percent_of_heat": 1.8}], "heat_capacity_weighted_anharmonic_linewidth_percent_of_frequency": 2.1, "cubic_forces_at_classical_thermal_displacements_percent_of_harmonic": 12, "four_phonon_percent_of_heat_carrying_phonons_scattering": 8, "tunnelling_percent_of_conductivity": 7}, "ground_state": {"method": "r²SCAN+U", "program": "dft", "energy_above_hull_meV_per_atom": 1, "magnetic_order": "antiferromagnetic"}, "notes_on_the_results": {"notes": ["The forces are those of the antiferromagnetic state that was calculated, at 0 K. Its spins then have less symmetry than the crystal, so the fit averages the force constants over their domains, and misses the harmonic forces by 0.7%. Heat that the spins carry is left out, and so is their scattering of phonons. That scattering would lower the lattice's part, above all where the spins are disordered. In our test at 300 K, MnF₂, MnO and MnTe, and NiO and Fe₂O₃ with a U, came out at 0.7 to 1.4 times their measured conductivities, but Cr₂O₃ at 3.4 times.", "The conductivity would be 10% higher without four-phonon scattering, and 1% higher in the relaxation-time approximation.", "Our own correction for the longest sound waves, which phono3py's mesh samples poorly, gives 11% of the conductivity.", "The grains' walls are taken to scatter every phonon. The conductivity in grains includes 0.37 W/(m K) of tunnelling, which was calculated again with the walls' scattering added to the modes' widths. The values by axis within one grain include tunnelling.", "Tunnelling isn't calculated again for the mean values without four-phonon scattering and with one isotope of each element, but is held at 0.37 W/(m K).", "By the fitted force constants, the lowest optical mode at Γ is 153 cm⁻¹, with 57% of its kinetic energy on O, 23% on Zn and 14% on Mn; and the lowest mode of the waves that double the cell, at q = (0, 0, 3/2), is 100 cm⁻¹, moving the atoms mostly perpendicular to c, with 57% of its kinetic energy on Zn and 34% on O. A mode can be low because its atoms are heavy, so these shares needn't show which atom is held most loosely.", "A separate calculation of its harmonic spectrum, by frozen waves, found no imaginary mode at its own wavevectors."]}, "run_times": {"this_property": ["Drawing of randomly displaced supercells: 4 s on 4 vCPUs (AMD EPYC).", "r²SCAN+U single point, 74 runs (spin-polarised): from 10 s (60 atoms, 6 k-points) to 34 s (100 atoms, 2×2×2 k-mesh) on 16 vCPUs (AMD EPYC), summing to 24 min.", "PBEsol+U single point (20 atoms, 48 k-points, spin-polarised): 12 s on 4 vCPUs (AMD EPYC).", "PBEsol+U single point (20 atoms, 216 k-points, spin-polarised): 16 s on 16 vCPUs (AMD EPYC).", "PBEsol+U relaxation (20 atoms, 48 k-points, spin-polarised, 5 steps): 10 s on 16 vCPUs (AMD EPYC).", "PBEsol+U single point with band energies, 3 runs (20 atoms, 216 k-points, spin-polarised): from 18 s (bands at 15 k-points) to 23 s (bands at 187 k-points) on 16 vCPUs (AMD EPYC), summing to 63 s.", "PBEsol+U DFPT permittivity and Born charges with their ground state (20 atoms, 48 k-points, further k-points of its own for the field's response, spin-polarised): 23 s on 16 vCPUs (AMD EPYC).", "phono3py and FourPhonon, phonon Boltzmann transport with three-phonon scattering and randomly sampled four-phonon processes, after a fit of force constants to given forces (10 atoms, 1,089 three-phonon q-points): 7.8 min on 16 vCPUs (AMD EPYC).", "Together these used 9.0 vCPU-hours."]}}